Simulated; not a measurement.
{"formula": "LiTlAg2Br6", "space_group": "R3", "property": "refractive index and optical absorption", "method": {"name": "r²SCAN+rVV10 by independent particles, moved to HSE06's gap, without excitons, local fields, phonons or spin–orbit coupling", "program": "dft", "known_error": "In our tests on 54 crystals with direct gaps over 1.2 eV, it missed the refractive index measured below the gap by 3% on average, while Abbe numbers were about a quarter too high, and absorption near the edge was often only half the measured."}, "notes": ["The onsets share the error of HSE06's gap. In our tests on 80 compounds of Cu or Ag, HSE06 missed the measured gap by 0.35 eV on average, and was usually too narrow.", "In our tests on five halides of Tl or Pb, HSE06's gap with the coupling was 0.4 to 1.0 eV narrower than the measured one.", "The remaining notes are on the crystal's structure and ground state.", "r²SCAN+rVV10 puts Cu's and Ag's filled d levels too high, so such a compound's gap is typically 1 to 2 eV too narrow, and can close."], "caution": "Some of these results are doubtful; see the notes after them.", "structure": {"cell": {"a": 7.029, "c": 18.792}, "sites": [["Li", "3a", 0, 0, 0], ["Tl", "3a", 0, 0, 0.4898], ["Ag", "3a", 0, 0, 0.2893], ["Ag", "3a", 0, 0, 0.7947], ["Br", "9b", 0.0259, 0.6803, 0.0644], ["Br", "9b", 0.0327, 0.3464, 0.5678]], "relaxed_in": "r²SCAN+rVV10", "starting_structure": "a calculated one from the Alexandria database"}, "values": {"refractive_index_at_long_wavelengths": 2.29, "electronic_permittivity": 5.26, "refractive_index_at_589_nm": 2.51, "refractive_index_at_589_nm_by_polarisation": {"across c": 2.48, "along c": 2.57}, "birefringence_at_long_wavelengths": 0.003, "birefringence_at_589_nm": 0.096, "abbe_number": null, "onset_of_direct_absorption_at_1_per_μm_eV": 1.71, "onset_above_band_gap_eV": 0.32, "onset_of_direct_absorption_at_10_per_μm_eV": 1.97, "direct_absorption_at_589_nm_per_μm": 13, "efficiency_of_an_ideal_solar_cell_0.5_μm_thick_by_direct_absorption_percent": 25.0}, "ground_state": {"method": "r²SCAN+rVV10", "program": "dft", "energy_above_hull_meV_per_atom": 24, "magnetic_order": "none"}, "notes_on_the_results": {"notes": ["Every transition is moved up by 0.75 eV, which makes the least direct gap 1.39 eV, as in HSE06. That is also its band gap.", "The transition across r²SCAN+rVV10's least direct gap, at Γ, is weak: its Kane energy 2|p|²/m is 0.05 eV, as a mean over polarisations (0.07 across c and 0.00 along c). That is summed over the 2 transitions within about 0.03 eV of the lowest. The first transition at that point whose mean Kane energy is 1 eV or more lies 1.00 eV higher.", "Direct absorption that is under 1 per μm, but can still matter in a thick piece, begins at the least direct gap of 1.39 eV.", "Some polarisation reaches 1 per μm at 1.66 eV, and at 1.78 eV all of them do, a spread of 0.12 eV. By axis, it is first reached at 1.66 eV across c and 1.78 eV along c.", "Up to 8 eV, the mean ε₂, smoothed by 0.1 eV, has peaks of 3.2 at 2.3 eV, 2.8 at 3.3 eV, 3.8 at 5.8 eV and 5.1 at 7.8 eV.", "Light of 589 nm lies above the direct gap, so the index there is the real part of a complex one, which we haven't tested and which can change fast with the wavelength. The mean index doesn't rise from 656 nm to 486, where it is 2.87 and 2.32, so it has no Abbe number.", "Sunlight (AM1.5G) offers 33.2 mA/cm² above the band gap of 1.39 eV, of which a film 500 nm thick on a mirror, with no reflection at its front, absorbs 25.0. With only the radiative loss of a perfect absorber with that gap, a film's efficiency would be 25.0%. That is as uncertain as the absorption near the edge.", "The shift exceeds the gap that it corrects, so the strength of the absorption near the edge is uncertain. If p, d or f levels of Tl form a band edge, spin–orbit coupling mixes them, which can brighten a weak or forbidden transition, though not one that parity forbids, and can shrink the spread between polarisations."]}, "run_times": {"this_property": ["HSE06 single point (10 atoms, 4×4×4 k-mesh): 10 s on 16 vCPUs (AMD EPYC).", "r²SCAN+rVV10 single point with independent-particle optics (10 atoms, 5×5×5 k-mesh, 97 bands, k·p interpolation between the k-points): 84 s on 4 vCPUs (Intel Xeon).", "r²SCAN+rVV10 single point with independent-particle optics (10 atoms, 5×5×5 k-mesh, 1 k-point for the optics, 16 empty bands): 75 s on 4 vCPUs (Intel Xeon).", "Together these used 13 vCPU-minutes."]}}